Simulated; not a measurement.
{"formula": "KHgCrCl6", "space_group": "P-31c", "property": "refractive index and optical absorption", "method": {"name": "r²SCAN+U+rVV10 by independent particles, moved to HSE06's gap, without excitons, local fields, phonons or spin–orbit coupling", "program": "dft", "known_error": "We have no test on magnets, and in our tests on 54 other crystals with direct gaps over 1.2 eV, it missed the refractive index measured below the gap by 3% on average."}, "notes": ["In a magnet one shift for all transitions is crude, and those within an ion's own shell, which colour many such crystals, are missing. If p, d or f levels of Hg form a band edge, spin–orbit coupling mixes them, which can brighten a weak or forbidden transition, though not one that parity forbids.", "The onsets share the error of HSE06's gap. In our tests on 44 magnetic insulators of 3d metals, HSE06 missed the measured gap, mostly an edge of absorption, by 0.7 eV on average, and was usually too wide.", "The remaining notes are on the crystal's structure and ground state.", "In our tests on five chlorides and bromides, the gap in r²SCAN with a U was up to 1.5 eV too narrow.", "r²SCAN+U+rVV10 can choose the wrong magnetic order, or give one to a crystal that really has none."], "caution": "Some of these results are doubtful; see the notes after them.", "structure": {"cell": {"a": 6.596, "c": 13.007}, "sites": [["K", "2b", 0, 0, 0], ["Hg", "2c", "1/3", "2/3", 0.25], ["Cr", "2d", "2/3", "1/3", 0.25], ["Cl", "12i", 0.0358, 0.3861, 0.6431]], "relaxed_in": "r²SCAN+U+rVV10 (U = 1 eV on Cr)", "starting_structure": "a calculated one from the Alexandria database"}, "values": {"refractive_index_at_long_wavelengths": 1.83, "electronic_permittivity": 3.33, "refractive_index_at_589_nm": 1.87, "refractive_index_at_589_nm_by_polarisation": {"across c": 1.9, "along c": 1.83}, "birefringence_at_long_wavelengths": 0.058, "birefringence_at_589_nm": 0.068, "abbe_number": 23, "onset_of_direct_absorption_at_1_per_μm_eV": 3.98, "onset_above_band_gap_eV": 0.05, "onset_of_direct_absorption_at_10_per_μm_eV": 4.6, "direct_absorption_at_589_nm_per_μm": 0, "efficiency_of_an_ideal_solar_cell_0.5_μm_thick_by_direct_absorption_percent": 0.0}, "ground_state": {"method": "r²SCAN+U+rVV10", "program": "dft", "energy_above_hull_meV_per_atom": 35, "magnetic_order": "antiferromagnetic"}, "notes_on_the_results": {"notes": ["Every transition is moved up by 1.09 eV, which makes the least direct gap 3.94 eV, as in HSE06. That is also its band gap, to within 0.02 eV.", "The transition across r²SCAN+U+rVV10's least direct gap is forbidden or nearly so: its Kane energy 2|p|²/m is under 0.01 eV. The first transition at that point whose mean Kane energy is 1 eV or more lies 1.48 eV higher.", "The polarisations' onsets lie close together: their spread, from where one reaches 1 per μm to where all do, is 0.01 eV.", "Up to 11 eV, the mean ε₂, smoothed by 0.1 eV, has peaks of 3.5 at 5.3 eV, 4.8 at 6.1 eV, 2.4 at 7.6 eV and 2.7 at 9.6 eV.", "The order of its spins splits polarisations that the given structure makes alike, so the spread of the onsets is unsure, and the birefringence may owe something to that order."]}, "run_times": {"this_property": ["HSE06 single point with band energies (36 atoms, 6 k-points, bands at 11 k-points, spin-polarised): 3.8 min on 32 vCPUs (Intel Xeon).", "r²SCAN+U+rVV10 single point with independent-particle optics (36 atoms, 54 k-points, 364 bands, k·p interpolation between the k-points, spin-polarised): 9.9 min on 16 vCPUs (Intel Xeon).", "r²SCAN+U+rVV10 single point with independent-particle optics (36 atoms, 54 k-points, 1 k-point for the optics, 95 empty bands, spin-polarised): 2.3 min on 16 vCPUs (Intel Xeon).", "Together these used 5.3 vCPU-hours."]}}